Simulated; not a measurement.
{"formula": "K3AgMn2Cl9", "space_group": "P-3m1", "property": "magnetic ground state among collinear orders", "method": {"name": "r²SCAN+U+rVV10 (U = 1.7 eV on Mn)", "program": "dft", "known_error": "On oxides and halides with a U in our tests, it told rightly whether a magnet has a net moment or is an antiferromagnet in 158 of 184, missed measured ordered moments by 0.3 μB on average, and gave an order to 10 of 11 that really have none. Its competing phases and elements may have used any of our builds. Put on one zero, their energies agreed within 0.13 meV per atom in nine of ten, but about one magnetic run in fifty ended in another state."}, "notes": ["The moments are spins alone, and a site's is that within a sphere whose radius is about 0.4 of its atom's shortest bond.", "The polarisation is averaged over about 0.1 eV."], "caution": "Some of these results are doubtful; see the notes after them.", "values": {"magnetic_order": "ferromagnetic", "kind_of_order_is_decided_in_this_method": true, "net_moment_μB_per_formula_unit": 9.0, "magnetisation_T": 0.28, "site_moments_μB": {"Ag": -0.19, "Mn": 4.27}, "spin_polarisation_at_fermi_level_percent": 100, "whole_band_gap_of_the_insulating_spin_eV": 4.25, "list_of_orders": [{"order": "parallel spins", "energy_meV_per_magnetic_atom": 0}, {"order": "spins opposed in all of the Mn–Mn pairs at 4.99 Å and none at 7.09 Å", "energy_meV_per_magnetic_atom": 45}, {"order": "spins opposed in none of the Mn–Mn pairs at 4.99 Å and all at 7.09 Å", "energy_meV_per_magnetic_atom": 72}, {"order": "spins opposed in 1/3 of the Mn–Mn pairs at 4.99 Å and 2/3 at 7.09 Å", "energy_meV_per_magnetic_atom": 79}]}, "structure": {"cell": {"a": 7.06, "c": 8.678}, "sites": [["K", "1a", 0, 0, 0], ["K", "2d", "1/3", "2/3", 0.3426], ["Ag", "1b", 0, 0, 0.5], ["Mn", "2d", "1/3", "2/3", 0.834], ["Cl", "3e", 0.5, 0, 0], ["Cl", "6i", 0.1707, 0.8293, 0.6744]], "relaxed_in": "r²SCAN+U+rVV10 (U = 1.7 eV on Mn)", "starting_structure": "a calculated one from the Alexandria database"}, "ground_state": {"method": "r²SCAN+U+rVV10", "program": "dft", "energy_above_hull_meV_per_atom": 20}, "notes_on_the_results": {"notes": ["By their coarse meshes of k-points, the list's energies can be several meV off.", "The pairs that Cl bridges at over 140° are Mn–Cl–Mn at 4.99 Å (180°), all parallel; and Ag–Cl–Mn at 5.00 Å (179°), all opposed.", "This is the lowest state found from 11 collinear starts. The list's distances and energies, per Mn, are from rougher runs with fewer k-points, on the structure relaxed from parallel spins. With the two compared states relaxed and with the full k-points, the best other state lies 36 meV per Mn higher. The list leaves out further states, from +81 up.", "The Mn ions lie on a symmetry axis and, by a rough count from the net moment, may have their d level partly filled, and no run started from a Jahn–Teller distortion that alternates from ion to ion. So r²SCAN+U+rVV10 could have missed a gap that needs such a distortion, or an order of the orbitals or charges.", "The electrons with a U may settle in several states, and this is the lowest that a search found in this cell.", "The ground state's Fermi level lies about 0.6 eV below a gap of about 2.7 eV, with 1 hole between them for every 15 atoms. It is a half-metal, with its gap in the minority spin.", "The crystal comes out as a metal with its U, which suits insulators: a U favours moments, and an order of charges or orbitals that would open a gap can be missed."]}}